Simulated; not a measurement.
{"material": "5 layers of MoSe₂, stacked as AbA BcB AbA BcB CaC", "series": ["5 layers of MoSe₂: the stacking changes"], "method": "Plane-wave PAW DFT in VASP, with static nuclei and a dipole correction, for a free-standing stack. It's relaxed in r²SCAN+rVV10 at 380 eV and 12×12 k-points, and again in each of rev-vdW-DF2, optB86b-vdW and LDA, on that method's own lattice. The lattice is the lone layer's. HSE06-D3(BJ) gives single points on the r²SCAN+rVV10 structures, at 350 eV and 6×6 k-points. Levels are generalised Kohn–Sham ones, on the mesh and the lines of symmetry, or for HSE06 on its mesh and at the main method's edges and valleys. Spin–orbit coupling is left out unless it's named, and starts with spin were tried in r²SCAN+rVV10. Each layer's type of structure is assumed, and it may never have been made in that form. The stacking is chosen, and keeps its threefold symmetry. It needn't be the lowest. The FFT grids are set by hand, so that compared runs share them, and VASP warns wherever one is under its accurate size.", "definitions": "A stacking's letters are its planes' sites from the bottom, with capitals for the anions and a space between layers. Two layers are parallel if the sites run the same way from the first plane of each to its second. The binding energy is against the layers alone on the same lattice, per area of one interface, and a spacing is between the facing planes of atoms. The potential's step is the electrostatic potential in the vacuum above less that below, and so is positive where the dipole points up. An electron's vacuum level is that much higher below than above. The polarisation is the dipole per area, which is ε₀ times the step. The moved electrons are those that cross the middle of a gap as the layers are put together.", "known_errors": ["Against measurements, r²SCAN+rVV10's mean absolute error, as a share of their mean, is 16% for the steps of BN's and four dichalcogenides' parallel stacks of 2 to 6 layers (chiefly Wang et al., arXiv:2108.07659, and Cao et al., arXiv:2407.20303; 14 values, mostly too low; 18% in changes between like cases, with 13 of 16 the right way; mark met); 0.3% for hexagonal layers' lattice constants, against their bulk crystals' (11 values, mostly too high; 2.2% in changes between like cases, with 53 of 53 the right way; mark met); 1.6% for the distances between layers' middles, against their bulk crystals' (13 values, mostly too high; 3.4% in changes between like cases, with 67 of 67 the right way; mark met). The marks are our own, and were set beforehand.", "r²SCAN+rVV10's steps are 10% off measured ones in bilayers and 20% in thicker stacks, for BN and dichalcogenides. It puts MoS₂'s above those of WS₂, MoSe₂ and WSe₂, where the one study of all four puts it lowest.", "The LDA has no long-range dispersion. Its binding energies in an early sample of bilayers differ from r²SCAN+rVV10's by 34% (144 cases, mostly below, and 50% at worst).", "Band edges and gaps weren't checked against measurements. These methods' gaps, HSE06's included, are usually under a free layer's quasiparticle gap."], "layers": [{"layer": "MoSe₂", "structure": "trigonal prismatic (H)", "r²SCAN+rVV10": {"own_lattice_constant_A": 3.302, "strain_percent": 0.0, "size_of_its_own_step_V": 0.0}}], "each_layer_against_the_one_below": ["parallel", "parallel", "parallel", "parallel"], "lattice_constant_A": {"r²SCAN+rVV10": 3.302, "rev-vdW-DF2": 3.294, "optB86b-vdW": 3.291, "LDA": 3.244}, "binding_energy_meV_per_A2": {"r²SCAN+rVV10": 21.73, "LDA": 12.86}, "spacings_from_the_bottom_A": {"r²SCAN+rVV10": [3.251, 3.245, 3.245, 3.25], "rev-vdW-DF2": [3.154, 3.156, 3.156, 3.154], "optB86b-vdW": [3.167, 3.169, 3.169, 3.168], "LDA": [3.039, 3.049, 3.049, 3.04]}, "potential's_step_mV": {"r²SCAN+rVV10": -98.1, "rev-vdW-DF2": -109.4, "optB86b-vdW": -104.9, "LDA": -139.0, "HSE06-D3(BJ)": -94.8}, "methods_agree_on_its_sign": "yes", "polarisation_pC_per_m": {"r²SCAN+rVV10": -0.869, "rev-vdW-DF2": -0.969, "optB86b-vdW": -0.929, "LDA": -1.231, "HSE06-D3(BJ)": -0.839}, "rise_of_the_mean_potential_at_the_atoms_from_each_layer_to_the_next_mV": {"r²SCAN+rVV10": [-38.4, 46.3, -48.3, -55.7], "rev-vdW-DF2": [-40.6, 49.9, -52.7, -63.3], "rev-vdW-DF2 with spin–orbit coupling": [-40.8, 49.8, -52.7, -63.1], "optB86b-vdW": [-39.4, 47.6, -50.5, -60.1], "LDA": [-49.9, 61.3, -65.4, -81.1], "HSE06": [-36.9, 45.1, -46.8, -54.5]}, "electrons_moved_up_across_each_gap_1e12_per_cm2": {"r²SCAN+rVV10": [1.42, -1.54, 1.54, 1.57]}, "gap_eV": {"r²SCAN+rVV10": 1.093, "rev-vdW-DF2": 0.907, "rev-vdW-DF2 with spin–orbit coupling": 0.884, "optB86b-vdW": 0.933, "LDA": 0.815, "HSE06": 1.509}, "valence_and_conduction_edges_against_the_vacuum_above_eV": {"r²SCAN+rVV10": [-5.29, -4.197], "rev-vdW-DF2": [-5.293, -4.386], "rev-vdW-DF2 with spin–orbit coupling": [-5.277, -4.392], "optB86b-vdW": [-5.256, -4.322], "LDA": [-5.263, -4.448], "HSE06": [-5.486, -3.976]}, "their_places": {"r²SCAN+rVV10": ["Γ, with 4%, 20%, 32%, 33% and 11% on the layers from the bottom", "0.56 of the way from Γ to K, with 10%, 25%, 40%, 21% and 5% on the layers from the bottom"], "rev-vdW-DF2 with spin–orbit coupling": ["Γ, with 3%, 18%, 30%, 36% and 13% on the layers from the bottom", "0.56 of the way from Γ to K, with 11%, 24%, 39%, 21% and 5% on the layers from the bottom"], "HSE06": ["Γ, with 4%, 21%, 33%, 32% and 10% on the layers from the bottom", "0.56 of the way from Γ to K, with 10%, 25%, 39%, 21% and 5% on the layers from the bottom"]}, "r²SCAN+rVV10_structure": {"cell_A": [[2.8598, -1.6511, 0.0], [2.8598, 1.6511, 0.0], [0.0, 0.0, 44.0]], "fractional_positions": {"Se": "0.0000 0.0000 0.1636; 0.0000 0.0000 0.2391; 0.3333 0.3333 0.3130; 0.3333 0.3333 0.3885; 0.0000 0.0000 0.4623; 0.0000 0.0000 0.5378; 0.3333 0.3333 0.6115; 0.3333 0.3333 0.6870; 0.6667 0.6667 0.7609; 0.6667 0.6667 0.8364", "Mo": "0.3333 0.3333 0.2013; 0.6667 0.6667 0.3508; 0.3333 0.3333 0.5000; 0.6667 0.6667 0.6492; 0.0000 0.0000 0.7986"}}, "run_times": ["r²SCAN+rVV10 relaxation in VASP, 3 runs (3 atoms): 43 to 157 s each on 8 vCPUs (AMD EPYC).", "r²SCAN+rVV10 relaxation in VASP (15 atoms): 741 s on 16 vCPUs (AMD EPYC).", "r²SCAN+rVV10 single point and bands in VASP (15 atoms): 294 s on 32 vCPUs (AMD EPYC).", "rev-vdW-DF2 relaxation in VASP, 2 runs (3 atoms): 66 to 89 s each on 8 vCPUs (AMD EPYC).", "rev-vdW-DF2 relaxation in VASP (15 atoms): 476 s on 16 vCPUs (AMD EPYC).", "rev-vdW-DF2 single point and bands in VASP (15 atoms): 385 s on 16 vCPUs (AMD EPYC).", "rev-vdW-DF2 single point and bands with spin–orbit coupling in VASP (15 atoms): 912 s on 32 vCPUs (AMD EPYC).", "optB86b-vdW relaxation in VASP, 2 runs (3 atoms): 65 to 77 s each on 8 vCPUs (AMD EPYC).", "optB86b-vdW relaxation in VASP (15 atoms): 510 s on 16 vCPUs (AMD EPYC).", "optB86b-vdW single point and bands in VASP (15 atoms): 248 s on 16 vCPUs (AMD EPYC).", "LDA relaxation in VASP, 2 runs (3 atoms): 22 to 33 s each on 8 vCPUs (AMD EPYC, Intel Xeon).", "LDA relaxation in VASP (15 atoms): 499 s on 16 vCPUs (AMD EPYC).", "LDA single point and bands in VASP (15 atoms): 226 s on 16 vCPUs (AMD EPYC).", "r²SCAN+rVV10 single points with spin in VASP (15 atoms): 1,459 s on 16 vCPUs (AMD EPYC).", "r²SCAN+rVV10 single points of the layers, together and alone, in VASP (15 atoms): 503 s on 16 vCPUs (AMD EPYC).", "HSE06-D3(BJ) single point in VASP (15 atoms): 1,237 s on 32 vCPUs (AMD EPYC)."]}